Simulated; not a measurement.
{"reaction": "[WO₂F₄]²⁻ + HF ⇌ [WOF₅(OH)]²⁻", "what": "Exchange of hydroxide, oxide or water for HF, to give W(VI) with 5 × fluoride, at a net charge of −2", "ligand": {"name": "fluoride", "as_a_neutral_molecule": "HF", "SMILES_without_its_movable_protons,_and_with_its_donors_numbered": "[F-:1]"}, "about": "An equilibrium in water at 25 °C and infinite dilution, of the sort that decides what wet etches, cleans and polishes dissolve and keep in solution. A complex here has one central atom, and is given in its lowest form found, with whatever number of bound waters that has. Ions and ligands are crossed to fill series, so many of these species would really precipitate, polymerise or react further, or form too slowly to be seen, and none of that is considered.", "series": ["Exchange of hydroxide, oxide or water for HF, to give M(VI) with 5 × fluoride, at a net charge of −2", "Exchange of hydroxide, oxide or water for L, with a charge of 0, to give W(VI) with 5 × L, at a net charge of −2", "Exchange of hydroxide, oxide or water for HF, to give W(VI) with n × fluoride, at a net charge of −2", "Exchange of hydroxide, oxide or water for HF, to give W(VI) with 5 × fluoride, at a net charge of q"], "method": {"solvent": "There are two models of the water, both inside a continuum. The fuller one gives each solute 12 explicit outer waters, beyond any that are bound to its centre. The other has no outer waters. The continuum has no hydrogen bonds, and hydrates small or highly charged ions too weakly, so without outer waters a reaction that neutralises charge is often too favourable by many powers of ten.", "structures": "The learned potential OrbMol-v2, with a cheap continuum and corrections from DFT, searched the number of bound waters, the donors, the protons' places, the shape and the conformation. The lowest forms were then relaxed in B3LYP-D4 by PySCF, in C-PCM water with SMD's radii, with def2-SVP on H to F, def2-TZVP on heavier atoms (less the main groups' f functions), and diffuse functions on N, chalcogens and halogens. They were ranked by their free energy in ωB97M-V, the main method, less 8 kJ/mol for each bound water, which is our estimate of its gain from outer waters. The lowest was given outer waters, as were any close second and any likely form with one or two more bound waters, which may last only among outer ones. The lowest of those was then taken, by that method and the potential's vibrations, or by DFT's own where those were in doubt. It's used in every method. The model with no outer waters uses the form from which that cluster was begun, which needn't be its own lowest. Except under its clusters, a species is described below as it is with no outer waters.", "outer_waters": "The learned potential searched about 250 arrangements of the outer waters on that form, and B3LYP-D4 relaxed the whole of the likeliest cluster in which the solute keeps its protons and ligands. Its vibrations are from one-sided differences of DFT's forces, less the potential's estimate of their anharmonic error. A solute X has the chemical potential of X(H₂O)₁₂, less that of (H₂O)₁₂ at a twelfth of the liquid's concentration. One minimum so stands for the liquid's many arrangements. Bound waters may come off as it relaxes, which leaves more than 12 outer ones, and those further ones are subtracted at water's own chemical potential. The solute's conformation isn't searched again among the waters, so it may keep an inner hydrogen bond that they would really open. A free ligand, or an ion with only water's ligands, usually has the mean of two or three independent searches. Any CCSD(T) value with outer waters is ωB97M-V's, plus what CCSD(T) changes in the reaction without them, in which each proton is for this counted as H₃O⁺ less H₂O. There is none if a species has another form among the waters.", "free_energies": "All methods share the terms for nuclear motion: a rigid rotor with B3LYP-D4's unscaled harmonic vibrations, from differences of its forces, with Grimme's free-rotor entropy for modes under about 100 cm⁻¹. Small imaginary wavenumbers, which waters' nearly free turns often give, count as real. The terms include the spin's multiplicity and the symmetry number, which for a complex and its clusters is that of its donors on the nearest ideal polyhedron, halved if it's chiral and its ligand isn't. A linear complex has the whole molecule's, if that is larger. Other forms, conformers and orbital degeneracy aren't counted. Solutes are at 1 mol/L, and water is the pure liquid.", "stand_ins": "So it searched again, with a closed-shell element standing in for the centre, for the forms and outer waters of [WO₂F₄]²⁻, and for the forms and outer waters of [WOF₅(OH)]²⁻. DFT relaxed both results with the real element, and the second was taken if it was clearly lower or a new form.", "energies": "Final energies are single points by PySCF, in the def2-TZVPD basis with density fitting, in SMD's continuum of water at 25 °C, with SMD18's radii for Br and I and at least 2 Å for each metal. Elements past Kr have def2's scalar-relativistic core potentials, and there is no other relativity, no spin–orbit coupling and no counterpoise correction. The second continuum is C-PCM, with 1.2 times the van der Waals radii (1.32 Å for H, and at least 2.4 Å for metals) and no surface tensions. The values in a vacuum are on the same structures. There most ions with two or more negative charges don't bind their last electrons, which only the basis holds in. CCSD(T) is a composite estimate of its basis limit in a vacuum, with ωB97M-V's solvation energy added: Hartree–Fock in quadruple zeta, MP2's correlation extrapolated from triple and quadruple zeta (both by PySCF), and Psi4's DLPNO-CCSD(T) less its local MP2 in triple zeta, with its normal cut-offs, but for a tight one on pairs and looser ones on triples. The bases are jun-cc-pV(n+d)Z for H, B to F and Al to Cl, cc-pwCVnZ for the d block, and aug-cc-pwCVnZ less its highest diffuse shell for the heavier p block, with core potentials from Cu on. The d block's outer cores and the heavier p block's d shells are correlated, and other cores are frozen. On 14 small reactions of ours, the local approximation was 0.014 eV (0.6% of their mean size) from canonical CCSD(T) on average, and at most 0.04 eV (3%), and bound every complex a little too weakly. The local approximation can err more for a metal's oxo ions than for other species. On seven such reactions it was within 0.04 eV of canonical CCSD(T) for four, and off by 1.0, 2.2 and 2.3 powers of ten for the rest, the last being for HMnO₄'s pKa with no outer waters, which it puts at −2.0 against the canonical −4.3 (about 50% off). ", "water": "With outer waters, a water molecule's chemical potential is the step from (H₂O)₁₂ to (H₂O)₁₃, by the means of about 16 searches of each. Without them, it's that of one molecule in the continuum, at 55.34 mol/L.", "properties": "Charges, spins and Wiberg's bond orders are of ωB97M-V's orbitals in SMD, in intrinsic atomic orbitals that are built on the free atoms' Hartree–Fock orbitals. The frontier levels are that calculation's too, where the lowest empty one is often a diffuse state, and the dipole is about the centre of mass.", "tests": "Of 464 species that were searched again with twice the starts, 13 came out over 14 kJ/mol lower with outer waters, which is 2.5 powers of ten in a constant, and 13 as much higher. The largest fall was 25 kJ/mol. Of 925 searches of outer waters on ions that had several, 1 ended over 25 kJ/mol above their middle one, or the lower of two. Such a stray is left out, but wouldn't be noticed in a complex with a ligand, which nearly always has only one. In 189 reactions with no outer waters, ωB97M-V/def2-QZVPPD was 2.9 kJ/mol from the main method on average (4.2% of their free energies' mean size). In 189 reactions with no outer waters, ωB97M-V by Psi4 was 0.9 kJ/mol from the main method on average (1.3% of their free energies' mean size).", "runs": "The runs below include those on rival forms, whose warnings needn't apply to the forms that are used."}, "results": [{"model": "with 12 outer waters", "equation": "[WO₂F₄]²⁻ + HF ⇌ [WOF₅(OH)]²⁻", "known_error": "We found too few measured constants of this sort to check it. As a rough guide, this is the check of our binding constants. Against 553 binding constants that were measured, or follow from measured constants, ωB97M-V's values with 12 outer waters were 2.5 powers of ten off on average (50% of their mean size), with a mean error of +1.8.", "scatter": "Independent searches of one solute's outer waters scatter by about 6 kJ/mol, which here is a standard deviation of about 1.5 in the value.", "log₁₀ K of exchange": {"ωB97M-V": -8.6, "PBE0-D3(BJ)": -12.1, "r²SCAN-D4": -8.9}}, {"model": "with no outer waters", "equation": "[WO₂F₄]²⁻ + HF ⇌ [WOF₅(OH)]²⁻", "known_error": "We found too few measured constants of this sort to check it. As a rough guide, this is the check of our binding constants. Against 553 binding constants that were measured, or follow from measured constants, ωB97M-V's values with no outer waters were 9.3 powers of ten off on average (185% of their mean size), with a mean error of +9.3.", "log₁₀ K of exchange": {"ωB97M-V": -6.3, "PBE0-D3(BJ)": -7.6, "r²SCAN-D4": -4.7, "LC-ωPBE-D3(BJ)": -7.3}, "in_another_continuum": {"ωB97M-V in C-PCM": -6.0}}], "free_energy's_parts_kJ_per_mol": {"ωB97M-V energy in a vacuum": -32.9, "ωB97M-V SMD solvation": 25.5, "B3LYP-D4 nuclear motion, with spin and symmetry": 43.2, "total with no outer waters": 35.9, "ωB97M-V change to the model with outer waters": 13.4, "total with 12 outer waters": 49.2}, "species": [{"species": "[WO₂F₄]²⁻", "spin": "singlet", "coordination_number": 6, "shape": "octahedral", "opposite_each_other": ["F and F", "F and O", "F and O"], "bonds_to_the_centre": [{"donor": "F", "B3LYP-D4_lengths_Å": [1.947, 1.948, 2.044, 2.044], "ωB97M-V_bond_orders": [0.57, 0.57, 0.41, 0.41]}, {"donor": "O", "B3LYP-D4_lengths_Å": [1.754, 1.754], "ωB97M-V_bond_orders": [1.58, 1.58]}], "ωB97M-V_charges_e": {"W": 2.19, "F, on average": -0.65, "O, on average": -0.8}, "ωB97M-V_levels_eV": {"highest filled": -10.14, "lowest empty": 0.99}, "ωB97M-V_dipole_D": 1.19, "ωB97M-V_SMD_solvation_energy_kJ_per_mol": -853.6, "CCSD_T1_diagnostic": 0.0212, "B3LYP-D4_zero_point_energy_kJ_per_mol": 35.2, "symmetry_number": 2, "searched": {"relaxations by the learned potential": 704, "constitutions ranked by DFT": 14, "forms that DFT began to relax": 16}, "its_clusters_with_outer_waters": [{"hydrogen_bonds_given_to_the_outer_waters": 0, "hydrogen_bonds_taken_from_them": 8, "ωB97M-V_charge_on_them_e": -0.39, "B3LYP-D4_bonds_to_the_centre_Å": {"F": [1.922, 1.948, 2.067, 2.074], "O": [1.743, 1.753]}, "ωB97M-V_chemical_potential_less_that_with_no_outer_waters_kJ_per_mol": -8.4}]}, {"species": "HF", "spin": "singlet", "most_positive_proton": {"on": "F", "ωB97M-V_charge_e": 0.511, "B3LYP-D4_bond_length_Å": 0.936}, "ωB97M-V_most_negative_donor's_charge_e": -0.51, "ωB97M-V_levels_eV": {"highest filled": -14.327, "lowest empty": 2.126}, "ωB97M-V_dipole_D": 2.17, "ωB97M-V_SMD_solvation_energy_kJ_per_mol": -17.9, "CCSD_T1_diagnostic": 0.01, "B3LYP-D4_zero_point_energy_kJ_per_mol": 23.4, "symmetry_number": 1, "searched": {"relaxations by the learned potential": 88, "constitutions ranked by DFT": 1, "forms that DFT began to relax": 1}, "its_clusters_with_outer_waters": [{"hydrogen_bonds_given_to_the_outer_waters": 1, "hydrogen_bonds_taken_from_them": 2, "ωB97M-V_charge_on_them_e": 0.17, "ωB97M-V_chemical_potential_less_that_with_no_outer_waters_kJ_per_mol": -12.1}, {"hydrogen_bonds_given_to_the_outer_waters": 1, "hydrogen_bonds_taken_from_them": 1, "ωB97M-V_charge_on_them_e": 0.16, "ωB97M-V_chemical_potential_less_that_with_no_outer_waters_kJ_per_mol": -9.1}, {"hydrogen_bonds_given_to_the_outer_waters": 1, "hydrogen_bonds_taken_from_them": 2, "ωB97M-V_charge_on_them_e": 0.17, "ωB97M-V_chemical_potential_less_that_with_no_outer_waters_kJ_per_mol": -8.6}]}, {"species": "[WOF₅(OH)]²⁻", "spin": "singlet", "coordination_number": 7, "shape": "pentagonal bipyramidal", "opposite_each_other": ["F and O"], "bonds_to_the_centre": [{"donor": "F", "B3LYP-D4_lengths_Å": [1.978, 1.986, 1.993, 2.002, 2.019], "ωB97M-V_bond_orders": [0.56, 0.55, 0.54, 0.53, 0.44]}, {"donor": "O", "B3LYP-D4_lengths_Å": [1.732], "ωB97M-V_bond_orders": [1.72]}, {"donor": "OH", "B3LYP-D4_lengths_Å": [2.001], "ωB97M-V_bond_orders": [0.71]}], "ωB97M-V_charges_e": {"W": 2.3, "F, on average": -0.62, "OH": -0.5, "O": -0.7}, "most_positive_proton": {"on": "O", "ωB97M-V_charge_e": 0.383, "B3LYP-D4_bond_length_Å": 0.969}, "ωB97M-V_levels_eV": {"highest filled": -10.548, "lowest empty": 0.879}, "ωB97M-V_dipole_D": 2.66, "ωB97M-V_SMD_solvation_energy_kJ_per_mol": -846.1, "CCSD_T1_diagnostic": 0.02, "B3LYP-D4_zero_point_energy_kJ_per_mol": 71.5, "symmetry_number": 1, "searched": {"relaxations by the learned potential": 704, "constitutions ranked by DFT": 12, "forms that DFT began to relax": 14}, "B3LYP-D4_harmonic_wavenumbers_cm⁻¹": "119 130 177 200 271 297 301 306 321 371 389 440 458 461 480 504 509 581 922 934 3783", "B3LYP-D4_atoms_Å": "W 0.000 0.000 0.000; F 1.684 0.359 -0.991; F -1.964 -0.145 -0.188; F 1.546 -0.576 1.135; F 0.143 -1.801 -0.901; F -0.503 0.615 -1.828; O -0.734 -0.965 1.592; O -0.039 1.602 0.658; H 0.007 -1.213 2.165", "its_clusters_with_outer_waters": [{"hydrogen_bonds_given_to_the_outer_waters": 1, "hydrogen_bonds_taken_from_them": 8, "ωB97M-V_charge_on_them_e": -0.33, "B3LYP-D4_bonds_to_the_centre_Å": {"F": [1.962, 1.978, 1.992, 1.994, 2.003], "O": [1.742], "OH": [1.998]}, "ωB97M-V_chemical_potential_less_that_with_no_outer_waters_kJ_per_mol": -5.0}], "the_first_cluster's_B3LYP-D4_atoms_Å": "W 0.000 0.000 0.000; F 1.703 0.490 -0.842; F -1.751 -0.847 -0.358; F 1.327 0.367 1.439; F 0.737 -1.851 -0.071; F -0.221 -0.225 -1.978; O -0.862 -0.487 1.735; O -0.610 1.630 -0.057; H -0.388 -0.162 2.531; O -5.171 1.265 -1.668; H -6.054 1.480 -1.332; H -4.541 1.707 -1.039; O -3.375 0.629 2.211; H -2.482 0.248 2.044; H -3.986 -0.121 2.026; O -0.805 2.963 2.507; H -0.910 2.579 1.614; H -1.545 3.578 2.617; O -3.142 -3.987 -0.494; H -3.662 -3.259 -0.872; H -2.789 -3.613 0.342; O -0.187 0.821 4.161; H -0.943 0.576 4.715; H -0.480 1.626 3.675; O 1.997 2.975 2.121; H 1.924 2.029 1.883; H 1.093 3.182 2.432; O -4.835 -1.684 1.585; H -4.017 -2.187 1.793; H -4.801 -1.589 0.608; O 1.189 3.884 -0.456; H 0.492 3.207 -0.538; H 1.595 3.661 0.409; O -2.284 -2.810 1.924; H -1.966 -3.309 2.690; H -1.721 -1.995 1.873; O -3.408 2.356 0.100; H -3.463 1.753 0.887; H -2.482 2.252 -0.186; O -2.358 -1.195 -3.476; H -1.639 -0.871 -2.897; H -3.111 -1.316 -2.870; O -4.272 -1.279 -1.179; H -3.386 -1.038 -0.839; H -4.695 -0.409 -1.384"}], "run_times": ["a search by a learned potential (OrbMol-v2, with a cheap continuum), with single points by B3LYP-D4 in C-PCM water in PySCF, 4 runs (2 to 12 atoms): 18 to 77 s each on 8 vCPUs (AMD EPYC).", "relaxation of the likeliest forms by B3LYP-D4 in C-PCM water, in PySCF, 4 runs (2 to 7 atoms): 16 to 136 s each on 4 vCPUs (AMD EPYC).", "a search by a learned potential (OrbMol-v2, with a cheap continuum), with single points and forces by B3LYP-D4 in C-PCM water in PySCF, 2 runs (12 to 13 atoms): 129 to 147 s each on 8 vCPUs (AMD EPYC).", "relaxation of the likeliest forms by B3LYP-D4 in C-PCM water, in PySCF, 5 runs (9 to 10 atoms): 94 to 137 s each on 8 vCPUs (AMD EPYC, Intel Xeon).", "a search by a learned potential (OrbMol-v2, with a cheap continuum and a closed-shell stand-in for the centre), with single points by B3LYP-D4 in C-PCM water in PySCF, 2 runs (10 to 12 atoms): 68 to 103 s each on 8 vCPUs (AMD EPYC).", "a search by a learned potential (OrbMol-v2, with a cheap continuum and a closed-shell stand-in for the centre), with single points and forces by B3LYP-D4 in C-PCM water in PySCF, 2 runs (10 to 12 atoms): 106 to 147 s each on 8 vCPUs (Intel Xeon).", "vibrations by B3LYP-D4 in C-PCM water, in PySCF, 4 runs (2 to 9 atoms): 5 to 239 s each on 4 vCPUs (AMD EPYC, Intel Xeon).", "def2-TZVPD single points in PySCF, in four functionals in SMD water, and in ωB97M-V also in C-PCM and a vacuum, 5 runs (2 to 9 atoms): 9 to 235 s each on 4 vCPUs (AMD EPYC).", "a search for forms with more bound waters by a learned potential (OrbMol-v2, with a cheap continuum), with single points by B3LYP-D4 in C-PCM water in PySCF (10 atoms): 29 s on 8 vCPUs (AMD EPYC).", "a search of outer waters by a learned potential (OrbMol-v2, with a cheap continuum), 5 runs (38 to 45 atoms): 374 to 795 s each on 32 vCPUs (AMD EPYC, Intel Xeon).", "relaxation with outer waters by B3LYP-D4 in C-PCM water, in PySCF, 7 runs (38 to 45 atoms): 313 to 2,238 s each on 16 vCPUs (AMD EPYC, Intel Xeon).", "a search of outer waters by a learned potential (OrbMol-v2, with a cheap continuum), with a closed-shell stand-in for the centre, 2 runs (43 to 45 atoms): 893 to 1,212 s each on 32 vCPUs (AMD EPYC).", "vibrations with outer waters by B3LYP-D4 in C-PCM water, in PySCF, 6 runs (38 to 45 atoms): 856 to 2,059 s each on 32 vCPUs (AMD EPYC).", "def2-TZVPD single points in PySCF, in three functionals in SMD water, 2 runs (43 to 45 atoms): 823 to 1,008 s each on 16 vCPUs (AMD EPYC).", "def2-TZVPD single points in PySCF, in three functionals in SMD water, 3 runs (38 atoms): 551 to 857 s each on 8 vCPUs (AMD EPYC, Intel Xeon)."]}